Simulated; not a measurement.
{"fragment": "CH4", "formula": "CH4", "face": "ScSi(010)", "about": "Part of a network of reactions for the thermal atomic layer deposition of ScSi on itself. The slab was cut from the crystal at rev-vdW-DF2's lattice (a = 3.975, b = 9.870, c = 3.658 Å), and is 7.6 Å thick, with its lowest 50% of atoms held and Sc and Si outermost. In rev-vdW-DF2 it had the lowest surface energy of 26 endings of 9 low-index faces that aren't polar, each in its smallest cell, at chemical potentials midway between those of the film's equilibria with its two neighbouring solids. In rev-vdW-DF2's tests of this slab with Cl, CO and an adatom, a finer k-mesh than the energies' moved an energy of adsorption by up to 0.01 eV (0.6%), a wider cell (where the site was the same) by 0.007 eV (0.3%), and more held layers by 0.02 eV (1.1%), where the percentages are of those energies' mean size. Its low work function can bring the program's warning of density in the vacuum, but 7.5 Å more vacuum moved the energies of HN(CH₃)₂, CH₃ and Br by at most 0.001 eV (0.1% of their binding).", "method": "Plane-wave PAW DFT. rev-vdW-DF2 made the structures and vibrations, from starts that learned potentials proposed, and r²SCAN+rVV10, optB88-vdW and RPBE are single points on those structures. optB88-vdW is close kin to rev-vdW-DF2, so their agreement shows little, and RPBE has no dispersion, so it binds large fragments too weakly. A star marks what is adsorbed. Each fragment is alone in its cell on a clean face, where a film that grows is crowded and rough. Energies are electronic, with no zero-point energy unless they say so. The slab is Sc32Si32, with its lowest 32 atoms held, in a cell of 1.16 nm² by 25 Å, with a dipole correction. Its k-mesh is 2×2 shifted for structures and 3×3 for energies, which are extrapolated from a Gaussian smearing of 0.2 eV. Each energy had a search for lower electronic states. rev-vdW-DF2's also tested for a magnet, and the other methods have spin only where it found one. Free molecules and solids were relaxed in rev-vdW-DF2 too, in cells and meshes of their own, and each method has one cutoff for them and the slab. Atoms count as bonded within 1.22 times the sum of their covalent radii plus 0.1 Å, and hollows of different stacking aren't told apart. Wavenumbers are with the slab held still, so by the reduced mass the stretch of a bond to one of its atoms is too low, by up to about half where that atom is much the lighter.", "search": "The learned potential PET-MAD relaxed 32 starts, which were made by docking it at random sites. It then tried 16 changes to the lowest. Another learned potential relaxed 96 more starts. DFT relaxed 5 of the proposed structures.", "known_errors": ["Against 9 binding energies of H, O and small molecules on Ru, Rh and Ir, derived from measurements, the mean absolute error was 0.33 eV (29% of the mean size) in rev-vdW-DF2, 0.49 (43%) in r²SCAN+rVV10, 0.33 (29%) in optB88-vdW and 0.29 (25%) in RPBE. In rev-vdW-DF2, all of them were too strong. RPBE's error is mostly that of NH₃ and two alkanes, which it binds too weakly or not at all. In rev-vdW-DF2, 7 differences between them of over 0.2 eV (0.61 on average) were 25% off, and 100% had the right sign. So rev-vdW-DF2 missed our pass mark (0.2 eV and 25%, with differences under 50% off and 85% right in sign). Trends between faces are barely tested. No measured case had a halogen, a precursor or a large ligand, or was on Mo or a compound.", "A random 75 early fragments were searched again, about three times as hard and from another seed. In rev-vdW-DF2 that found a state over 0.1 eV lower (3% of a mean formation energy) in 6 of them, by at most 0.8 eV. The larger ones among them had had about 50 to 65 starts on PET-MAD, where later ones have 112."], "adsorption_energy_eV": {"reaction": "CH4(g) → CH4*", "rev-vdW-DF2": -0.26, "r²SCAN+rVV10": -0.29, "optB88-vdW": -0.29, "RPBE": 0.05, "range": "0.34 eV, 153% of their mean size (0.03 eV without RPBE)", "signs": "differ, but only by RPBE's"}, "desorption": {"about": "Whole, by detailed balance with an ideal gas, assuming that every collision sticks with no barrier, on 15 sites a nm². It may react sooner. The adsorbate's atoms vibrate harmonically on a rigid slab, with imaginary modes and those under 50 cm⁻¹ raised to that, which understates the entropy of what is loosely bound.", "°C": [200, 300, 400], "rev-vdW-DF2_zero_point_change_on_adsorbing_eV": 0.03, "free_energy_of_adsorption_at_10_Pa_eV": {"rev-vdW-DF2": [0.64, 0.82, 0.99], "r²SCAN+rVV10": [0.61, 0.78, 0.95], "optB88-vdW": [0.61, 0.79, 0.96]}, "log10_rate_constant_per_s": {"rev-vdW-DF2": [11.2, 11.4, 11.6], "r²SCAN+rVV10": [10.8, 11.1, 11.4], "optB88-vdW": [10.8, 11.2, 11.4], "range": [0.4, 0.3, 0.2]}, "unbound_at_this_structure_or_too_weakly_bound_for_a_rate_in": ["RPBE"]}, "in_rev-vdW-DF2": {"bonded": "no bond to the slab", "bonds_to_the_slab_Å": "none, and the nearest contact is 2.43 Å", "own_bonds_Å": {"C1–H2": 1.1, "C1–H3": 1.11, "C1–H4": 1.1, "C1–H5": 1.11}, "bader_charge_e": -0.07, "bader_charges_e": {"C1": -0.06, "H2": 0.02, "H3": -0.03, "H4": 0.02, "H5": -0.02}, "work_function_eV": {"clean": 2.93, "with_it": 2.73}, "largest_move_of_a_slab_atom_Å": 0.03, "wavenumbers_cm-1": "50 58 75 104 142 382 1218 1313 1332 1472 1536 2842 2934 3019 3067", "structure_Å": "C1 0.00 0.00 2.88; H2 -0.79 -0.44 3.50; H3 0.45 -0.81 2.27; H4 0.79 0.44 3.50; H5 -0.45 0.81 2.27"}, "run_times": ["a search for a fragment's poses with the learned potential PET-MAD (69 atoms): 94 s on 16 vCPUs (AMD EPYC).", "relaxations with a learned potential, and not DFT (69 atoms): 14 s on one shared H100.", "rev-vdW-DF2 relaxation of a slab, 6 runs (64 to 69 atoms): 66 to 256 s each on 16 vCPUs (Intel Xeon).", "rev-vdW-DF2 single point on a slab, with a search for lower electronic states, 3 runs (64 to 69 atoms): 26 to 390 s each on 16 vCPUs (AMD EPYC, Intel Xeon).", "r²SCAN+rVV10 single point on a slab, with a search for lower electronic states, 2 runs (64 to 69 atoms): 99 to 139 s each on 16 vCPUs (AMD EPYC).", "optB88-vdW single point on a slab, with a search for lower electronic states, 2 runs (64 to 69 atoms): 34 to 98 s each on 16 vCPUs (AMD EPYC, Intel Xeon).", "RPBE single point on a slab, with a search for lower electronic states, 2 runs (64 to 69 atoms): 25 to 48 s each on 16 vCPUs (AMD EPYC, Intel Xeon).", "rev-vdW-DF2 force constants of an adsorbate by finite differences in the DFT code (69 atoms): 450 s on 16 vCPUs (AMD EPYC)."]}